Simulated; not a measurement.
{"formula": "BaCa3Zn3", "space_group": "R-3m", "property": "relaxed structure and formation energy", "method": {"name": "r²SCAN", "program": "dft", "known_error": "On alloys and other crystals with few anions or none in our tests, it missed measured formation enthalpies by 0.05 eV per atom and volumes by 1.5% on average. Its competing phases and elements may have used any of our builds. Put on one zero, their energies agreed within 0.13 meV per atom in nine of ten, but about one magnetic run in fifty ended in another state."}, "notes": ["A learned potential took the relaxation's first steps, and DFT finished it. No distortion of lower symmetry was looked for, except any that an order of spins or orbitals brings, so the crystal may be unstable against one.", "The hull is built from a list of measured and predicted phases of these elements, in the same method. Most of those were relaxed by a learned potential and then loosely by DFT, which in a few left the potential's cell as it was.", "The states at the Fermi level are averaged over about 0.1 eV.", "The formation energy is relative to bcc Ba, fcc Ca and hcp Zn.", "Our list of phases has no other structure of this formula, so none was compared."], "caution": "Some of these results are doubtful; see the notes after them.", "structure": {"cell": {"a": 7.841, "c": 24.504}, "sites": [["Ba", "6c", 0, 0, 0.0761], ["Ca", "18h", 0.1674, 0.8326, 0.2332], ["Zn", "18h", 0.1135, 0.8865, 0.6664]], "relaxed_in": "r²SCAN", "before_relaxation": {"source": "a calculated one from the Alexandria database", "space_group": "R-3m", "cell": {"a": 7.838, "c": 24.71}, "sites": [["Ba", "6c", 0, 0, 0.0783], ["Ca", "18h", 0.1661, 0.8339, 0.2324], ["Zn", "18h", 0.1161, 0.8839, 0.6661]]}}, "values": {"formation_energy_eV_per_atom": -0.135, "energy_above_hull_meV_per_atom": 81, "cohesive_energy_eV_per_atom": 1.95, "band_gap_eV": 0.0, "states_at_fermi_level_per_eV_per_atom": 0.55, "unenhanced_sommerfeld_coefficient_mJ_per_K2_per_mol_of_atoms": 1.3, "density_g_per_cm3": 3.46, "volume_Å3_per_atom": 31.07, "magnetic_order": "ferromagnetic", "kind_of_order_is_decided_in_this_method": false, "net_moment_μB_per_formula_unit": 0.28, "dimensions_of_bonding": 3, "is_polar": false, "nearest_neighbours_Å": {"Zn–Zn": 2.67, "Ca–Zn": 3.16, "Ba–Zn": 3.52}, "neighbours": {"Ba": "6 Zn at 3.52 Å, 1 Ba at 3.73 Å and 9 Ca (6 at 3.96 and 3 at 4.47 Å)", "Ca": "4 Zn (2 at 3.16 and 2 at 3.18 Å), 6 Ca (2 at 3.90, 2 at 3.94 and 2 at 3.96 Å) and 3 Ba (2 at 3.96 and 1 at 4.47 Å)", "Zn": "4 Zn (2 at 2.67 and 2 at 2.99 Å), 4 Ca (2 at 3.16 and 2 at 3.18 Å) and 2 Ba at 3.52 Å"}, "lowest_mixture_of_other_formulas": [{"formula": "CaZn", "space_group": "Pnma", "share_of_atoms": 0.857, "formation_energy_eV_per_atom": -0.252, "structure_is_by_analogy": true}, {"formula": "Ba", "share_of_atoms": 0.143}], "energy_above_that_mixture_meV_per_atom": 81}, "notes_on_the_results": {"notes": ["The magnetic order is undecided, since no order with opposed spins was tried. DFT often gives a metal weak moments that the real one lacks, so this one's may not be real."]}, "run_times": {"relaxation_and_ground_state": ["The learned potential PET-MAD, first guess at the structure, which DFT may not use (14 atoms): 15 s on 4 vCPUs (AMD EPYC).", "r²SCAN single point, 2 runs (14 atoms): 8 s (108 k-points, light settings) and 13 s (25 k-points, spin-polarised) on 4 vCPUs (AMD EPYC).", "r²SCAN single point, 2 runs (14 atoms, 108 k-points, spin-polarised, light settings): 13 to 21 s each on 16 vCPUs (Intel Xeon).", "r²SCAN relaxation, 4 runs (14 atoms): from 12 s (108 k-points, 6 steps) to 58 s (200 k-points, spin-polarised, 4 steps) on 16 vCPUs, summing to 2.2 min.", "r²SCAN single point with band energies (14 atoms, 200 k-points, bands at 90 k-points, spin-polarised): 40 s on 16 vCPUs (AMD EPYC).", "Together these used 58 vCPU-minutes."]}}